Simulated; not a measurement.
{"step": "H2* + Br* → HBr* + H*", "face": "TiN(100)", "about": "Part of a network of reactions for the thermal atomic layer deposition of TiN on itself. The slab was cut from the crystal at rev-vdW-DF2's lattice (a = 4.230 Å), and is 6.4 Å thick, with its lowest 50% of atoms held and N and Ti outermost. In rev-vdW-DF2 it had the lowest surface energy of 6 endings with the film's own formula, of 6 low-index faces that aren't polar, each in its smallest cell. In rev-vdW-DF2's tests of this slab with Cl, CO and an adatom, a finer k-mesh than the energies' moved an energy of adsorption by up to 0.03 eV (1.4%), a wider cell (where the site was the same) by 0.010 eV (0.5%), and more held layers by 0.12 eV (6.2%), where the percentages are of those energies' mean size. Its low work function can bring the program's warning of density in the vacuum, but 7.5 Å more vacuum moved the energies of NH₃, NH₂ and Br by under 0.001 eV (0.1% of their binding). Vibrations are taken on a rigid slab, so by the reduced mass the stretch of a bond to one of its N, other than H's, can be a quarter or more too low.", "method": "Plane-wave PAW DFT in our DFT code. rev-vdW-DF2 made the structures and vibrations, from starts that learned potentials proposed, and r²SCAN+rVV10, optB88-vdW and RPBE are single points on those structures. optB88-vdW is close kin to rev-vdW-DF2, so their agreement shows little, and RPBE has no dispersion, so it binds large fragments too weakly. A star marks what is adsorbed. Each fragment is alone in its cell on a clean face, where a film that grows is crowded and rough. Energies are electronic, with no zero-point energy unless they say so. The slab is Ti48N48, with its lowest 48 atoms held, in a cell of 1.07 nm² by 25 Å, with a dipole correction. Its k-mesh is 2×2 shifted for structures and 3×3 for energies, which are extrapolated from a Gaussian smearing of 0.2 eV. Each energy had a search for lower electronic states. rev-vdW-DF2's also tested for a magnet, and the other methods have spin only where it found one. Wavenumbers are with the slab held still, so by the reduced mass the stretch of a bond to one of its atoms is too low, by up to about half where that atom is much the lighter. Reactants and products are each at their lowest found, and apart, from runs that aren't among those timed here. For a metal complex that any cycle doses, a whole silane, H2, O2, O3 and N2O, that is only among the forms in which it lands from the gas. Atoms count as bonded within 1.22 times the sum of their covalent radii plus 0.1 Å, and hollows of different stacking aren't told apart.", "search": "The learned potential PET-MAD began 18 scans and 40 guesses with the bonds half made, and refined the lowest, which it also tried at 24 other places. Another learned potential climbed from 32 copies of the lowest tops. DFT tried 2 of the lowest paths, and a lower one may exist. Moves between sites and conformers are taken to be faster than the step. One calculator jumped between all these structures, which is the likely cause of any warning on its trajectory's energy.", "known_errors": ["Against 15 barriers of small molecules on Ru, Rh, Ir and NiAl, derived from measurements (three are those of functionals that match molecular beams, one of them RPBE), the mean absolute error was 0.41 eV (46% of the mean size) in rev-vdW-DF2, 0.50 (55%) in r²SCAN+rVV10, 0.35 (39%) in optB88-vdW and 0.16 (18%) in RPBE. On average rev-vdW-DF2 put the 7 from the gas 0.56 eV (77%) too low, the 5 splittings on the surface 0.29 eV (31%) too low and the 3 recombinations 0.28 eV (22%) too high. In rev-vdW-DF2, 29 differences between them of over 0.2 eV (0.87 on average) were 58% off, and 86% had the right sign. So rev-vdW-DF2 missed our pass mark (0.2 eV and 25%, with differences under 50% off and 85% right in sign). RPBE met it. Trends between faces are barely tested. No measured case had a halogen, a precursor or a large ligand, or was on Mo or a silicide.", "A random 162 steps were searched again on PET-MAD alone, about three times as hard and from another seed. In rev-vdW-DF2 its top was over 0.1 eV lower (about 14% of a typical barrier) in 24, and that much higher in 11. Only 10 of the lower ones were converged saddles that lead to the products, and those were at most 0.5 eV lower.", "As a test of the program alone, VASP made r²SCAN+rVV10 single points on the same structures for 1099 steps of smaller fragments without spin. Its barriers differed from our DFT code's by a mean 0.004 eV (0.6% of their mean size), and by at most 0.03."], "outcome": "The top is a saddle that was converged on DFT's forces, with a negative curvature along its mode. DFT relaxations from its two sides gave the structures before and after it. Those could stop at 0.05 eV/Å, so either may be a shelf and no true minimum.", "top_above_the_reactants_eV": {"rev-vdW-DF2": 1.87, "r²SCAN+rVV10": 1.98, "optB88-vdW": 1.9, "RPBE": 1.88, "range": "0.11 eV, 6% of their mean size (0.11 eV without RPBE)"}, "rates": {"about": "By transition-state theory, at kT/h over the highest in free energy of the top and the two sides, with no tunnelling, diffusion or count of equivalent paths. Where two fragments meet, a constant is per site, and is to be multiplied by both coverages. The adsorbate's atoms vibrate harmonically on a rigid slab, with imaginary modes and those under 50 cm⁻¹ raised to that, which understates the entropy of what is loosely bound.", "°C": [200, 300, 400], "forward": {"rev-vdW-DF2_zero_point_change_to_the_top_eV": -0.05, "rev-vdW-DF2_prefactor_over_the_top_at_300_°C_per_s": "2.7e+12", "log10_rate_constant_per_s": {"rev-vdW-DF2": [-7.0, -3.6, -1.3], "r²SCAN+rVV10": [-8.2, -4.6, -2.1], "optB88-vdW": [-7.3, -3.9, -1.5], "RPBE": [-7.1, -3.7, -1.3], "range": [1.2, 1.0, 0.8], "range_without_RPBE": [1.2, 1.0, 0.8]}}}, "in_rev-vdW-DF2": {"apart": {"H2*": "no bond to the slab", "Br*": "Br to 1 Ti", "H*": "H to 1 Ti"}, "along_the_path": {"before": {"eV_against_the_top_on_the_structures_mesh": -1.96, "parting_H1–H2_Å": 0.77, "forming_H1–Br3_Å": 2.73, "bonded": "Br to 1 Ti"}, "top": {"eV_against_the_top_on_the_structures_mesh": 0.0, "parting_H1–H2_Å": 3.9, "forming_H1–Br3_Å": 1.44, "bonded": "H to 1 Ti; Br to 1 Ti"}, "after": {"eV_against_the_top_on_the_structures_mesh": -0.18, "parting_H1–H2_Å": 4.12, "forming_H1–Br3_Å": 1.46, "bonded": "H to 1 Ti; Br to 1 Ti"}}, "at_the_top": {"bonds_to_the_slab_Å": {"H2–Ti(s)": [1.77], "Br3–Ti(s)": [2.95]}, "own_bonds_Å": {"H1–Br3": 1.44}, "bader_charge_e": -0.5, "bader_charges_e": {"H1": 0.12, "H2": -0.5, "Br3": -0.12}, "work_function_eV": {"clean": 3.17, "with_it": 3.46}, "d_band_centre_of_the_bonded_atoms_when_clean_eV": 0.79, "largest_move_of_a_slab_atom_Å": 0.21, "wavenumbers_cm-1": "189i 34 40 65 278 465 507 1465 2426", "structure_Å": "H1 0.00 0.00 3.07; H2 3.61 -0.82 1.83; Br3 0.95 1.06 2.84; Ti(s) 3.57 -0.78 0.06; Ti(s) 1.07 0.88 -0.10"}}, "notes": ["HBr* has no energy, as it relaxed to Br* + H*."], "doubts": ["Some of these results are doubtful; see the notes after them."], "notes_on_the_results": {"doubts": ["No minimum was found for HBr on this face, so the barrier leaves out the products. With HBr as a gas they lie 2.16 eV above the reactants in rev-vdW-DF2, and 0.29 eV above this top, so freeing it takes at least that much more."]}, "run_times": ["a search for a fragment's poses with the learned potential PET-MAD (98 atoms): 130 s on 16 vCPUs (AMD EPYC).", "a search for a step's saddles with the learned potential PET-MAD (99 atoms): 1,028 s on 16 vCPUs (AMD EPYC).", "rev-vdW-DF2 search for a saddle and its ends in our DFT code, with the learned potential PET-MAD choosing the steps, 2 runs (99 atoms): 633 to 1,278 s each on 16 vCPUs (AMD EPYC, Intel Xeon).", "rev-vdW-DF2 relaxation of a slab in our DFT code (96 atoms): 72 s on 16 vCPUs (Intel Xeon).", "rev-vdW-DF2 single point on a slab in our DFT code, with a search for lower electronic states, 3 runs (96 to 99 atoms): 53 to 339 s each on 16 vCPUs (AMD EPYC, Intel Xeon).", "r²SCAN+rVV10 single point on a slab in our DFT code, with a search for lower electronic states, 2 runs (96 to 99 atoms): 141 to 339 s each on 16 vCPUs (AMD EPYC, Intel Xeon).", "optB88-vdW single point on a slab in our DFT code, with a search for lower electronic states, 2 runs (96 to 99 atoms): 53 to 190 s each on 16 vCPUs (AMD EPYC, Intel Xeon).", "RPBE single point on a slab in our DFT code, with a search for lower electronic states, 2 runs (96 to 99 atoms): 82 to 125 s each on 16 vCPUs (Intel Xeon).", "searches for saddles and their ends with a learned potential, and not DFT (99 atoms): 24 s on one shared H100.", "rev-vdW-DF2 force constants of an adsorbate by finite differences in our DFT code (99 atoms): 497 s on 16 vCPUs (Intel Xeon)."]}